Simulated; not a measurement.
{"formula": "Na2GeS3", "space_group": "P2_1/c", "property": "Seebeck coefficient against doping and temperature", "of": {"carriers": "holes"}, "method": {"name": "Boltzmann equation at a constant relaxation time, on r²SCAN's bands with spin–orbit coupling", "program": "The DFT code and BoltzTraP2 26.3.1", "known_error": "In our only tests with gaps over 1 eV in r²SCAN, on three oxides and TiCoSb, whose gaps reach 2.2 eV, it fell short of all 14 measured coefficients, typically by a third. Our checks add no k-points between the lines that a note describes, so a value can occasionally be off by several times what they show, above all where many bands cross near an edge, as in a supercell."}, "notes": ["Each mass is that of one parabolic band with as many holes and the same conductivity or Seebeck coefficient.", "The values without an axis are for grains of all orientations side by side. In so low a symmetry the axes are the conductivity's principal ones, which are found anew at each doping and temperature.", "While one sign of carrier conducts, the coefficient depends on how the relaxation time changes with energy, and not on its length. The second set of values has scattering in proportion to the density of states, which in doped crystals missed measurements by more, nearly always falling short, and sometimes had the wrong sign.", "The highest power factor is sought among the dopings of 10¹⁷ to 10²¹ per cm³ that give the coefficient the carriers' own sign, and leave the Fermi level within 0.5 eV of the gap.", "Doping only moves the Fermi level in the static crystal's bands, which is crude at 10²¹ per cm³. Phonon drag and polarons are left out, and whether the crystal can be so doped or so heated isn't calculated.", "The remaining notes are on the crystal's structure and ground state.", "The gap in r²SCAN is typically 20 to 30% too narrow, by our tests."], "caution": "The crystal's structure or ground state is in some doubt; see the notes after the results.", "structure": {"cell": {"a": 6.878, "b": 15.345, "c": 5.821, "beta": 113.61}, "sites": [["Na", "4e", 0.0499, 0.1671, 0.0155], ["Na", "4e", 0.2804, 0.5312, 0.1645], ["Ge", "4e", 0.4503, 0.1708, 0.6468], ["S", "4e", 0.115, 0.1435, 0.5485], ["S", "4e", 0.326, 0.5671, 0.6717], ["S", "4e", 0.4805, 0.6925, 0.1996]], "relaxed_in": "r²SCAN", "starting_structure": "a calculated one from the Materials Project"}, "values": {"net_doping_per_cm3": [1e+18, 1e+19, 1e+20, 1e+21], "seebeck_coefficient_microvolt_per_K": {"300 K": [522, 327, 149, 55], "600 K": [644, 446, 255, 103], "900 K": [720, 522, 327, 150]}, "seebeck_coefficient_with_scattering_by_density_of_states_microvolt_per_K": {"300 K": [461, 266, 88, -54], "600 K": [565, 367, 174, 0], "900 K": [637, 439, 242, 55]}, "seebeck_coefficient_by_axis_microvolt_per_K": {"best conducting": {"300 K": [519, 323, 145, 34], "600 K": [629, 431, 239, 76], "900 K": [697, 499, 303, 120]}, "second": {"300 K": [532, 336, 161, null], "600 K": [null, null, null, null], "900 K": [null, null, null, null]}, "third": {"300 K": [523, 327, 153, 117], "600 K": [693, 496, 311, 180], "900 K": [799, 601, 407, 235]}}, "conductivity_over_relaxation_time_1e18_per_ohm_m_s": {"300 K": [0.028, 0.28, 2.5, 11], "600 K": [0.015, 0.15, 1.4, 8.2], "900 K": [0.0084, 0.084, 0.8, 5.8]}, "conductivity_over_relaxation_time_by_axis_1e18_per_ohm_m_s": {"best conducting": {"300 K": [0.06, 0.59, 5.2, 21], "600 K": [0.031, 0.3, 2.7, 14], "900 K": [0.015, 0.15, 1.4, 9.5]}, "second": {"300 K": [0.019, 0.19, 1.7, null], "600 K": [null, null, null, null], "900 K": [null, null, null, null]}, "third": {"300 K": [0.0064, 0.063, 0.56, 3.3], "600 K": [0.0041, 0.04, 0.38, 3.0], "900 K": [0.003, 0.03, 0.3, 2.7]}}, "fermi_level_below_the_valence_band_top_eV": {"300 K": [-0.09, -0.03, 0.04, 0.16], "600 K": [-0.27, -0.15, -0.02, 0.12], "900 K": [-0.49, -0.31, -0.13, 0.07]}, "conductivity_mass_in_electron_masses": {"300 K": [0.99, 1.0, 1.1, 2.5], "600 K": [1.8, 1.8, 2.0, 3.4], "900 K": [3.4, 3.4, 3.5, 4.9]}, "seebeck_mass_in_electron_masses": {"300 K": [1.3, 1.3, 1.3, 1.9], "600 K": [1.6, 1.6, 1.6, 1.9], "900 K": [1.9, 1.9, 2.0, 2.0]}, "highest_power_factor_over_relaxation_time_1e10_W_per_m_K2_s": {"300 K": 5.6, "600 K": 11, "900 K": 14}, "doping_at_that_power_factor_per_cm3": {"300 K": 1e+20, "600 K": 3e+20, "900 K": 6e+20}, "seebeck_coefficient_at_that_power_factor_microvolt_per_K": {"300 K": 149, "600 K": 172, "900 K": 182}, "gap_of_these_bands_eV": 3.05}, "ground_state": {"method": "r²SCAN", "program": "dft", "energy_above_hull_meV_per_atom": 0, "magnetic_order": "none"}, "notes_on_the_results": {"notes": ["The bands have a gap of 3.05 eV, against a gap of 3.05 eV without spin–orbit coupling.", "The sums count the calculated bands' states within 1.2 eV of the band edges, with BoltzTraP2's limit on the Fermi function's argument (fd._FD_XMAX) set to 60. For the second set, our script finds the mean squared velocity at each energy in bins of 0.005 meV, on up to eight randomly shifted k-meshes.", "BoltzTraP2 interpolated the bands from 423 k-points that symmetry leaves distinct, and misses further points near the edges by about 3 meV. The crystal's lattice planes lie up to 15.3 Å apart, so each k-point near a band edge was put on a line of 16 across the zone, at right angles to those planes. As a check, the sums were repeated with lines of half as many, and with a Fourier series that is smoother from one line to the next, each time with other random shifts. That changes the given tables of Seebeck coefficients and conductivities by 4% or less, with a coefficient's size taken as at least 86 μV/K and at most 500. Any that it changes by over 5%, or doesn't give, is null, as is an axis's coefficient wherever its conductivity is. So is any mass or power factor that rests on one, or itself changes by over 10%, or whose best doping isn't settled.", "The remaining notes are on the crystal's structure and ground state.", "Learned potentials relaxed some other structures of this formula and put them higher, and DFT didn't calculate them, so one may still be lower."]}, "run_times": {"this_property": ["r²SCAN+SOC single point with band energies, 3 runs (24 atoms, 20 k-points): from 39 s (bands at 33 k-points) to 73 s (bands at 77 k-points) on 16 vCPUs (Intel Xeon), summing to 2.7 min.", "r²SCAN+SOC single point with band energies, 2 runs (24 atoms, 20 k-points, bands at 165 k-points): 3.5 to 12 min each on 16 vCPUs (Intel Xeon).", "BoltzTraP2, band interpolation and Boltzmann transport, 3 runs (24 atoms, 20 bands): from 17 s (230 irreducible k-points) to 31 s (423 irreducible k-points) on 4 vCPUs (AMD EPYC), summing to 78 s.", "Together these used 4.8 vCPU-hours."]}}